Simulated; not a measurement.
{"title": "Electromigration: the electrons' wind on Li as it jumps into a vacancy of Al3Li", "method": "Plane-wave PAW DFT, at 570 eV with a Fermi–Dirac smearing of 0.1 eV and no spin–orbit coupling, in a cell of 128 sites at the cold lattice. r²SCAN relaxed this named jump's ends, from shaken starts, and its path, by a nudged elastic band of five images that also tried three routes to the side, and searched its start and top for lower electronic states. Other routes through the crystal weren't searched here. On a spline through that band, and with no further relaxation, 15 images (half of them by symmetry) gave self-consistent Hamiltonians on 4×4×4 k-points, which the program projected on s, p and d orbitals on 2×2×2. The highest energy is that of a parabola through the top three. The wind is from our own script, and not from that program. It sets each Hamiltonian into the infinite crystal, solves for the scattered waves at the Fermi level (broadened by 0.06 eV) to all orders, fills them as a current would with one relaxation time for all, and sums their work on the atom and its yielding neighbours. Between images it interpolates the Hamiltonians by a cubic, and takes more points of that wherever the force peaks. PBEsol, RPBE and LAK take the same path, scaled to each one's own volume of the crystal, and start from the same spin state. This is a jump in the bulk, whereas atoms in a thin line mostly move along its boundaries and faces. LAK's energies aren't given.", "our tests": "From cells of 64 sites to ones of 108 or 125, r²SCAN's K changed by 1 to 11% for the own atoms of Al, Cu and Mo, by 9 µΩ·cm (over half of a value near zero) for Rh's, and by 40% for Ni in NiAl. From about 100 sites to twice as many, it changed by 7% for that jump and by 4% for one of Al in CuAl2. Twice as many images changed it by 2% or less for Mn in Cu and Nb in Al3Nb, by 3 and 12 µΩ·cm (17% and nearly all, of values near zero) for Ir in IrAl and Rh in RhSi, and by 6 to 48% for Co in Cu, Rh, Ir, W and Co2Si, whose electronic state seems to switch on the way. A band of 11 images changed it by at most 5% in five crooked jumps, and twice the broadening raised Mo's by 11%. On unrelaxed jumps in PBEsol, a rough second route through the program's own linear response gave the force at the top within about 15% in Cu and Al and 35% in Mo. The single relaxation time is untested, and matters most where electrons and holes nearly cancel.", "lab check": "This method missed its lab check. Against 14 firmly measured effective charges times resistivities, nearly all in noble or simple metals, the main method had the wrong sign in 1 (sodium, whose cold cell distorted), and erred by a factor of 1.7 on average, with a wrong sign counted as tenfold. Against 14 less certain ones it had the wrong sign in 4, and the factor was 3.3. In transition metals its sign was wrong in 3 of 4. Most measurements include the direct force, and laboratories differ severalfold. We found none for Ru, Mo, Rh, Ir, W or a compound.", "host": {"formula": "Al3Li", "structure": "L12", "space group": "Pm-3m (221)", "a, b and c in r²SCAN, Å": [4.001, 4.001, 4.001]}, "jump": {"sites": "from the Li site to another", "length, Å": 4.0, "in units of a, b and c": [1.0, 0.0, 0.0], "its path, in r²SCAN": "With its copies this jump leads through the whole crystal."}, "result": {"about": "K is the current's work over the whole jump, divided by the jump's length, the charge e and the current density. It's negative where the atom is pushed along the electrons' flow, towards the anode, and K over the metal's resistivity is the wind's part of this jump's effective charge Z*. The field's direct force isn't in it. An element's measured Z* combines all the jumps that carry it through the crystal, and a solute's also has the flow of vacancies around it.", "the wind's coefficient K, in µΩ·cm, for a current along the jump": {"r²SCAN": -15, "PBEsol": -18, "RPBE": -14, "LAK": -16}, "K with the Fermi level 0.05 eV lower and higher, in r²SCAN": [-15, -15], "direction": "The direction is uncertain, as a value lies within 20 µΩ·cm of zero or changes sign with the Fermi level.", "the size of its mean force at 10 MA/cm², in r²SCAN, eV/µm": 0.015, "the highest energy over the start, with no current, eV": {"r²SCAN": 2.25, "PBEsol": 2.15, "RPBE": 2.05}, "rates": {"about": "The common logarithm of (kT/h) exp(−E/kT), per second, for this jump once the vacancy is there, with the highest energy as E. The prefactor is assumed, so it may be a power of ten or two off. In our tests, larger cells changed such barriers by up to 7%, or by up to about 2.5 powers of ten at 105 °C.", "105 °C": {"r²SCAN": -17.1, "PBEsol": -15.8, "RPBE": -14.4}, "400 °C": {"r²SCAN": -3.7, "PBEsol": -2.9, "RPBE": -2.2}}}, "along the path, in r²SCAN": {"the atom's progress along the jump at each image, Å": [0.01, 0.26, 0.52, 0.79, 1.07, 1.37, 1.68, 2.0, 2.32, 2.63, 2.93, 3.21, 3.48, 3.74, 3.99], "energy at each image, eV": [0.0, 0.11, 0.4, 0.84, 1.34, 1.81, 2.13, 2.24, 2.13, 1.81, 1.34, 0.84, 0.4, 0.11, 0.0], "K in each stretch between images, µΩ·cm": [-1, -4, -9, -16, -22, -24, -25, -25, -24, -22, -16, -9, -4, -1], "its nearest atoms in r²SCAN, Å": {"at the start": ["6 Al at 2.82", "6 Al at 2.83"], "at the top": ["4 Al at 2.38"]}, "the whole defect's resistivity, µΩ·cm per at.%": {"by our script, with Ziman's formula, along the jump": {"at the start": 0.358, "at the middle image": 2.54}, "at the start, as a mean over directions": {"by that formula": 0.363, "by the program's own solver, in r²SCAN": 0.289}}}, "series": ["The electrons' wind on the host atoms in conductors for wiring"], "structures, in r²SCAN": {"crystal": {"primitive vectors, Å": [[4.001, 0.0, 0.0], [0.0, 4.001, 0.0], [0.0, 0.0, 4.001]], "atoms, Å": ["Li 0 0 0", "Al 2.0005 2.0005 0", "Al 2.0005 0 2.0005", "Al 0 2.0005 2.0005"], "supercell, in primitive vectors": [[2, 2, 2], [-2, 2, -2], [-2, -2, 2]]}, "the jump's two sites, Å": [[0.0, 0.0, 0.0], [4.001, 0.0, 0.0]], "the atom and its nearest at the start, from its first site": ["Li 0.008 0 0", "Al 0.007 1.998 -1.997", "Al 0.006 -1.997 -1.997", "Al 2.03 1.973 0", "Al 2.029 0.001 1.973", "Al 0.006 1.998 1.997", "Al 2.03 -0.001 -1.973", "Al 2.029 -1.974 -0.001", "Al 0.006 -1.997 1.997", "Al -1.997 2.001 0", "Al -1.997 0.001 2.001", "Al -1.998 -2.001 0", "Al -1.998 0 -2.001", "Li 0.009 0 3.993", "Li 0.009 3.994 0", "Li 0.009 0 -3.994", "Li 0.01 -3.994 0", "Li -4 0 0"], "the atom and its nearest at the top, from its first site": ["Li 2 0 0", "Al 2.005 2.381 -0.001", "Al 1.996 -2.381 0", "Al 1.999 0 2.382", "Al 2.002 0 -2.382", "Al 3.948 -1.957 1.955", "Al 0.053 1.957 -1.955", "Al 3.948 -1.958 -1.956", "Al 0.053 1.958 1.956", "Al 3.948 1.958 1.957", "Al 0.052 -1.958 -1.957", "Al 3.949 1.958 -1.957", "Al 0.051 -1.958 1.957", "Al -1.945 0.001 1.973", "Al 5.946 -0.001 -1.973", "Al -1.945 0 -1.974", "Al 5.945 0 1.974", "Al -1.944 1.975 0", "Al 5.945 -1.975 0", "Al -1.946 -1.976 0", "Al 5.947 1.976 0"]}, "run_times": ["r²SCAN relaxation of the perfect crystal (4 atoms): 8 s on 8 vCPUs (AMD EPYC).", "r²SCAN relaxations and nudged elastic band in the DFT code (127 atoms): 2,441 s on 16 vCPUs (Intel Xeon 6975P-C).", "r²SCAN single points along a jump, with their models in local orbitals, in the DFT code (127 atoms): 1,054 s on 32 vCPUs (AMD EPYC).", "PBEsol stresses of the perfect crystal, for its volume, in the DFT code (4 atoms): 7 s on 8 vCPUs (Intel Xeon).", "PBEsol single points along a jump, with their models in local orbitals, in the DFT code (127 atoms): 1,957 s on 32 vCPUs (Intel Xeon).", "RPBE stresses of the perfect crystal, for its volume, in the DFT code (4 atoms): 6 s on 8 vCPUs (Intel Xeon).", "RPBE single points along a jump, with their models in local orbitals, in the DFT code (127 atoms): 2,178 s on 32 vCPUs (Intel Xeon).", "LAK stresses of the perfect crystal, for its volume, in the DFT code (4 atoms): 9 s on 8 vCPUs (Intel Xeon).", "LAK single points along a jump, with their models in local orbitals, in the DFT code (127 atoms): 1,092 s on 32 vCPUs (AMD EPYC).", "r²SCAN residual resistivity in the DFT code (127 atoms): 200 s on 16 vCPUs (Intel Xeon)."]}